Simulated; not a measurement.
{"formula": "Sr3Mg6Zn5", "space_group": "Pmmn", "property": "electric field gradients and quadrupole couplings", "method": {"name": "r²SCAN", "program": "dft", "known_error": "In our tests on 74 crystals, 83 quadrupole couplings of various elements lay typically 10% from the measured ones, and within 25% four times in five, though small ones can be far off."}, "notes": ["The gradients are for atoms at rest. Vzz is the tensor's principal value of largest size. A coupling is the size of eQVzz/h, for the isotope's tabulated quadrupole moment Q (Stone, IAEA, INDC(NDS)-0833, 2021). A site's number counts its element's sites in the structure's order."], "caution": "Some of these results are doubtful; see the notes after them.", "values": {"sites": {"Sr1": {"Vzz_1e21_V_per_m2": -2.35, "asymmetry": 0.54, "isotope": "87Sr", "quadrupole_coupling_size_MHz": 17.3, "highest_NQR_line_MHz": 2.82}, "Sr2": {"Vzz_1e21_V_per_m2": 3.07, "asymmetry": 0.16, "isotope": "87Sr", "quadrupole_coupling_size_MHz": 22.6, "highest_NQR_line_MHz": 3.76}, "Mg1": {"Vzz_1e21_V_per_m2": 1.01, "asymmetry": 0.32, "isotope": "25Mg", "quadrupole_coupling_size_MHz": 4.87, "highest_NQR_line_MHz": 1.43}, "Mg2": {"Vzz_1e21_V_per_m2": -0.78, "asymmetry": 0.42, "isotope": "25Mg", "quadrupole_coupling_size_MHz": 3.76, "highest_NQR_line_MHz": 1.09}, "Mg3": {"Vzz_1e21_V_per_m2": 1.11, "asymmetry": 0.72, "isotope": "25Mg", "quadrupole_coupling_size_MHz": 5.36, "highest_NQR_line_MHz": 1.48}, "Mg4": {"Vzz_1e21_V_per_m2": -0.93, "asymmetry": 0.01, "isotope": "25Mg", "quadrupole_coupling_size_MHz": 4.47, "highest_NQR_line_MHz": 1.34}, "Zn1": {"Vzz_1e21_V_per_m2": -1.89, "asymmetry": 0.19, "Vzz_axis": "along b", "isotope": "67Zn", "quadrupole_coupling_size_MHz": 5.58, "highest_NQR_line_MHz": 1.66}, "Zn2": {"Vzz_1e21_V_per_m2": 4.77, "asymmetry": 0.07, "Vzz_axis": "at 79° to its shortest bond (to Zn)", "isotope": "67Zn", "quadrupole_coupling_size_MHz": 14.1, "highest_NQR_line_MHz": 4.21}, "Zn3": {"Vzz_1e21_V_per_m2": -3.26, "asymmetry": 0.99, "isotope": "67Zn", "quadrupole_coupling_size_MHz": 9.6, "highest_NQR_line_MHz": 2.55}}}, "structure": {"origin_choice": 2, "cell": {"a": 4.774, "b": 14.454, "c": 9.749}, "sites": [["Sr", "2a", 0.25, 0.25, 0.2256], ["Sr", "4e", 0.25, 0.5433, 0.2614], ["Mg", "2b", 0.25, 0.75, 0.0932], ["Mg", "2b", 0.25, 0.75, 0.4495], ["Mg", "4e", 0.25, 0.1114, 0.5253], ["Mg", "4e", 0.25, 0.5728, 0.9168], ["Zn", "2a", 0.25, 0.25, 0.7355], ["Zn", "4e", 0.25, 0.1298, 0.9328], ["Zn", "4e", 0.25, 0.5917, 0.62]], "relaxed_in": "r²SCAN", "starting_structure": "a calculated one from the Alexandria database"}, "ground_state": {"method": "r²SCAN", "program": "dft", "energy_above_hull_meV_per_atom": 27, "magnetic_order": "none"}, "notes_on_the_results": {"notes": ["At Zn1, a coarser mesh of k-points changes the gradient by 13%.", "At Zn3, a coarser mesh of k-points changes the gradient by 7%.", "At Sr1, Sr2, Mg1, Mg2, Mg3 and Mg4, a coarser mesh of k-points may change the gradient by up to a quarter, or by 0.04 × 10²¹ V/m² where it is small.", "Where the asymmetry is near 1, Vzz's sign and axis say little."]}, "run_times": {"this_property": ["r²SCAN single point with electric field gradients, 2 runs (28 atoms): 27 s (72 k-points) and 40 s (162 k-points) on 16 vCPUs (Intel Xeon)."]}}